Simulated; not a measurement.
{"formula": "Ca2TiSn2O8", "space_group": "C2/m", "property": "elastic stiffness", "method": {"name": "r²SCAN, from the stresses under strains of about 1% with the atoms relaxed, at 0 K", "program": "dft", "known_error": "In our tests of r²SCAN on semiconductors and insulators without moments, the bulk modulus was typically 6% from the measured one (167 crystals), and the shear modulus 4%, mostly too high (57)."}, "notes": ["The constants are the independent ones, in Voigt's notation, with x along a and y in the plane of a and b.", "The first three moduli are a polycrystal's, as Hill's means of Reuss's and Voigt's bounds, and they give the sound speeds and the Debye temperature. The hydrostatic bulk modulus is a single crystal's, in the limit of zero pressure. The minimum conductivity is Cahill's estimate of what vibrations alone would carry in the same solid fully disordered, at high temperature, and isn't the crystal's.", "An elastically stable crystal can still have unstable vibrations.", "The values leave out spin–orbit coupling.", "The remaining notes are on the crystal's structure and ground state.", "In a wide-gap oxide of Ti, V, Nb, Ta, Mo or W, the gap in r²SCAN is typically 0 to 15% below the measured edge of absorption, by our tests."], "structure": {"cell": {"a": 11.23, "b": 6.349, "c": 5.152, "beta": 109.79}, "sites": [["Ca", "4i", 0.2783, 0, 0.8528], ["Ti", "2a", 0, 0, 0], ["Sn", "4h", 0, 0.2609, 0.5], ["O", "4i", 0.1, 0, 0.4041], ["O", "4i", 0.3892, 0, 0.5514], ["O", "8j", 0.1064, 0.2138, 0.9076]], "relaxed_in": "r²SCAN", "starting_structure": "a calculated one from the Open Quantum Materials Database"}, "values": {"bulk_modulus_GPa": 125, "shear_modulus_GPa": 53.8, "young_modulus_GPa": 141, "poisson_ratio": 0.31, "elastically_stable": true, "elastic_constants_GPa": {"C11": 194, "C12": 66.3, "C13": 82.0, "C22": 249, "C23": 110, "C33": 189, "C44": 69.9, "C55": 53.7, "C66": 36.1, "C15": -1.2, "C25": -8.6, "C35": -26.8, "C46": -5.2}, "density_g_per_cm3": 4.74, "hydrostatic_bulk_modulus_GPa": 122, "bulk_modulus_bounds_GPa": [122, 128], "shear_modulus_bounds_GPa": [50.7, 56.9], "universal_anisotropy_index": 0.66, "bulk_over_shear_modulus": 2.32, "young_moduli_along_x_y_z_GPa": [154, 183, 115], "linear_compressibilities_along_x_y_z_per_TPa": [3.24, 1.87, 3.06], "longitudinal_sound_speed_km_per_s": 6.44, "transverse_sound_speed_km_per_s": 3.37, "mean_sound_speed_km_per_s": 3.77, "debye_temperature_K": 473, "minimum_lattice_thermal_conductivity_W_per_m_K": 1.3}, "ground_state": {"method": "r²SCAN", "program": "dft", "energy_above_hull_meV_per_atom": 63, "magnetic_order": "none"}, "run_times": {"this_property": ["r²SCAN relaxation in a fixed cell for the elastic constants, 9 runs (13 atoms, 120 k-points): from 7 s (1 step) to 16 s (4 steps) on 16 vCPUs (AMD EPYC), summing to 1.8 min."]}}